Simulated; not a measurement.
{"step": "Hf(NH3)Br2* → Hf(NH2)Br2* + H*", "face": "HfN(100)", "about": "Part of a network of reactions for the thermal atomic layer deposition of HfN on itself. The slab was cut from the crystal at rev-vdW-DF2's lattice (a = 4.529 Å), and is 6.9 Å thick, with its lowest 50% of atoms held and Hf and N outermost. In rev-vdW-DF2 it had the lowest surface energy of 6 endings with the film's own formula, of 6 low-index faces that aren't polar, each in its smallest cell. In rev-vdW-DF2's tests of this slab with Cl, CO and an adatom, a finer k-mesh than the energies' moved an energy of adsorption by up to 0.02 eV (1.1%), a wider cell (where the site was the same) by 0.01 eV (0.6%), and more held layers by 0.07 eV (3.0%), where the percentages are of those energies' mean size. Its low work function can bring the program's warning of density in the vacuum, but 7.5 Å more vacuum moved the energies of NH₃, NH₂ and Br by at most 0.001 eV (0.1% of their binding). Vibrations are taken on a rigid slab, so by the reduced mass the stretch of a bond to one of its N, other than H's, can be a quarter or more too low.", "method": "Plane-wave PAW DFT in our DFT code. rev-vdW-DF2 made the structures and vibrations, from starts that learned potentials proposed, and r²SCAN+rVV10, optB88-vdW and RPBE are single points on those structures. optB88-vdW is close kin to rev-vdW-DF2, so their agreement shows little, and RPBE has no dispersion, so it binds large fragments too weakly. A star marks what is adsorbed. Each fragment is alone in its cell on a clean face, where a film that grows is crowded and rough. Energies are electronic, with no zero-point energy unless they say so. The slab is Hf40N40, with its lowest 40 atoms held, in a cell of 1.03 nm² by 25 Å, with a dipole correction. Its k-mesh is 2×2 shifted for structures and 3×3 for energies, which are extrapolated from a Gaussian smearing of 0.2 eV. Each energy had a search for lower electronic states. rev-vdW-DF2's also tested for a magnet, and the other methods have spin only where it found one. Wavenumbers are with the slab held still, so by the reduced mass the stretch of a bond to one of its atoms is too low, by up to about half where that atom is much the lighter. Reactants and products are each at their lowest found, and apart, from runs that aren't among those timed here. Atoms count as bonded within 1.22 times the sum of their covalent radii plus 0.1 Å, and hollows of different stacking aren't told apart.", "search": "The learned potential PET-MAD began 18 scans and 40 guesses with the bonds half made, and refined the lowest, which it also tried at 24 other places. Another learned potential climbed from 32 copies of the lowest tops. DFT tried 2 of the lowest paths, and a lower one may exist. Moves between sites and conformers are taken to be faster than the step. One calculator jumped between all these structures, which is the likely cause of any warning on its trajectory's energy.", "known_errors": ["Against 15 barriers of small molecules on Ru, Rh, Ir and NiAl, derived from measurements (three are those of functionals that match molecular beams, one of them RPBE), the mean absolute error was 0.41 eV (46% of the mean size) in rev-vdW-DF2, 0.50 (55%) in r²SCAN+rVV10, 0.35 (39%) in optB88-vdW and 0.16 (18%) in RPBE. On average rev-vdW-DF2 put the 7 from the gas 0.56 eV (77%) too low, the 5 splittings on the surface 0.29 eV (31%) too low and the 3 recombinations 0.28 eV (22%) too high. In rev-vdW-DF2, 29 differences between them of over 0.2 eV (0.87 on average) were 58% off, and 86% had the right sign. So rev-vdW-DF2 missed our pass mark (0.2 eV and 25%, with differences under 50% off and 85% right in sign). RPBE met it. Trends between faces are barely tested. No measured case had a halogen, a precursor or a large ligand, or was on Mo or a silicide.", "In all 26 whole reactions that were checked against tabulated enthalpies (of metal halides, carbonyls and RuO₄), all four methods put the way from the gaseous precursor to the film too far uphill, by a mean 1.6 to 1.9 eV a molecule (47% to 57% of the mean size). Their spread doesn't show this error, and how it's shared among the steps is unknown.", "A random 162 steps were searched again on PET-MAD alone, about three times as hard and from another seed. In rev-vdW-DF2 its top was over 0.1 eV lower (about 14% of a typical barrier) in 24, and that much higher in 11. Only 10 of the lower ones were converged saddles that lead to the products, and those were at most 0.5 eV lower.", "As a test of the program alone, VASP made r²SCAN+rVV10 single points on the same structures for 1099 steps of smaller fragments without spin. Its barriers differed from our DFT code's by a mean 0.004 eV (0.6% of their mean size), and by at most 0.03."], "outcome": "The top is a saddle that was converged on DFT's forces, with a negative curvature along its mode. DFT relaxations from its two sides gave the structures before and after it. Those could stop at 0.05 eV/Å, so either may be a shelf and no true minimum.", "top_above_the_reactants_eV": {"rev-vdW-DF2": 0.62, "r²SCAN+rVV10": 0.65, "optB88-vdW": 0.63, "RPBE": 0.68, "range": "0.06 eV, 9% of their mean size (0.03 eV without RPBE)"}, "reaction_energy_eV": {"rev-vdW-DF2": -1.03, "r²SCAN+rVV10": -1.34, "optB88-vdW": -1.16, "RPBE": -0.92, "range": "0.42 eV, 38% of their mean size (0.31 eV without RPBE)", "signs": "agree"}, "rates": {"about": "By transition-state theory, at kT/h over the highest in free energy of the top and the two sides, with no tunnelling, diffusion or count of equivalent paths. Where two fragments meet, a constant is per site, and is to be multiplied by both coverages. The adsorbate's atoms vibrate harmonically on a rigid slab, with imaginary modes and those under 50 cm⁻¹ raised to that, which understates the entropy of what is loosely bound.", "°C": [200, 300, 400], "forward": {"rev-vdW-DF2_zero_point_change_to_the_top_eV": -0.18, "rev-vdW-DF2_prefactor_over_the_top_at_300_°C_per_s": "8.8e+11", "log10_rate_constant_per_s": {"rev-vdW-DF2": [7.2, 8.0, 8.7], "r²SCAN+rVV10": [6.9, 7.8, 8.4], "optB88-vdW": [7.1, 8.0, 8.6], "RPBE": [6.6, 7.6, 8.3], "range": [0.6, 0.4, 0.4], "range_without_RPBE": [0.3, 0.2, 0.3]}}, "backward": {"rev-vdW-DF2_zero_point_change_to_the_top_eV": 0.0, "rev-vdW-DF2_prefactor_over_the_top_at_300_°C_per_s": "1.1e+13", "log10_rate_constant_per_s": {"rev-vdW-DF2": [-4.6, -1.5, 0.7], "r²SCAN+rVV10": [-8.3, -4.5, -1.9], "optB88-vdW": [-6.1, -2.7, -0.4], "RPBE": [-4.0, -1.0, 1.1], "range": [4.3, 3.5, 3.0], "range_without_RPBE": [3.7, 3.0, 2.6]}}}, "in_rev-vdW-DF2": {"apart": {"Hf(NH3)Br2*": "Hf to 4 Hf and 1 N; Br to 1 Hf (×2)", "Hf(NH2)Br2*": "Hf to 4 Hf and 1 N; Br to 1 Hf (×2); N to 1 Hf", "H*": "H to 1 Hf"}, "along_the_path": {"before": {"eV_against_the_top_on_the_structures_mesh": -0.59, "parting_N4–H5_Å": 1.03, "bonded": "Hf to 4 Hf and 1 N; Br to 1 Hf (×2)"}, "top": {"eV_against_the_top_on_the_structures_mesh": 0.0, "parting_N4–H5_Å": 1.38, "bonded": "Hf to 4 Hf and 1 N; Br to 1 Hf (×2)"}, "after": {"eV_against_the_top_on_the_structures_mesh": -1.78, "parting_N4–H5_Å": 3.76, "bonded": "Hf to 4 Hf and 1 N; Br to 1 Hf (×2); H to 1 Hf"}}, "at_the_top": {"bonds_to_the_slab_Å": {"Hf1–N(s)": [2.19], "Hf1–Hf(s)": [3.05, 3.21, 3.21, 3.35], "Br2–Hf(s)": [2.77], "Br3–Hf(s)": [2.77]}, "own_bonds_Å": {"Hf1–Br2": 2.65, "Hf1–Br3": 2.65, "Hf1–N4": 2.19, "Hf1–H5": 1.99, "N4–H6": 1.02, "N4–H7": 1.02}, "bader_charge_e": -0.4, "bader_charges_e": {"Hf1": 1.42, "Br2": -0.67, "Br3": -0.68, "N4": -1.13, "H5": -0.06, "H6": 0.36, "H7": 0.36}, "work_function_eV": {"clean": 2.87, "with_it": 3.27}, "d_band_centre_of_the_bonded_atoms_when_clean_eV": 1.44, "largest_move_of_a_slab_atom_Å": 0.15, "wavenumbers_cm-1": "1286i 46 48 55 74 110 121 129 147 150 171 191 396 461 523 679 1085 1427 1518 3380 3481", "structure_Å": "Hf1 0.00 0.00 2.18; Br2 -2.23 1.32 2.71; Br3 2.40 -0.98 2.71; N4 -0.63 -1.26 3.86; H5 -0.87 -1.74 2.60; H6 -0.05 -1.98 4.31; H7 -1.55 -1.24 4.31; Hf(s) -1.98 1.19 -0.04; Hf(s) -0.95 -1.91 0.00; Hf(s) 1.12 2.23 -0.05; Hf(s) 2.14 -0.87 -0.04; N(s) 0.08 0.16 0.00"}}, "run_times": ["a search for a fragment's poses with the learned potential PET-MAD (87 atoms): 514 s on 16 vCPUs (Intel Xeon).", "a search for a step's saddles with the learned potential PET-MAD (87 atoms): 1,467 s on 16 vCPUs (AMD EPYC).", "rev-vdW-DF2 search for a saddle and its ends in our DFT code, with the learned potential PET-MAD choosing the steps (87 atoms): 1,988 s on 16 vCPUs (AMD EPYC).", "rev-vdW-DF2 relaxation of a slab in our DFT code (80 atoms): 41 s on 16 vCPUs (AMD EPYC).", "rev-vdW-DF2 single point on a slab in our DFT code, with a search for lower electronic states, 3 runs (80 to 87 atoms): 50 to 1,503 s each on 16 vCPUs (AMD EPYC, Intel Xeon).", "r²SCAN+rVV10 single point on a slab in our DFT code, with a search for lower electronic states, 2 runs (80 to 87 atoms): 185 to 1,078 s each on 16 vCPUs (AMD EPYC, Intel Xeon).", "optB88-vdW single point on a slab in our DFT code, with a search for lower electronic states, 2 runs (80 to 87 atoms): 68 to 86 s each on 16 vCPUs (AMD EPYC).", "RPBE single point on a slab in our DFT code, with a search for lower electronic states, 2 runs (80 to 87 atoms): 60 to 91 s each on 16 vCPUs (AMD EPYC).", "searches for saddles and their ends with a learned potential, and not DFT (87 atoms): 27 s on one shared H100.", "rev-vdW-DF2 force constants of an adsorbate by finite differences in our DFT code, 2 runs (87 atoms): 973 to 1,154 s each on 16 vCPUs (AMD EPYC)."]}